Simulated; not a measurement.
{"property": "how strain changes a hop's barrier", "host": "wurtzite GaN", "formula": "GaN", "defect": "an interstitial Mn", "symbol": "Mn_i", "method": "Plane-wave PAW DFT, in a supercell of 156 sites with one k-point away from Γ, Gaussian smearing of 0.01 eV and no symmetry, at 0 K and without vibrations, dispersion or spin–orbit coupling. The starts are the lowest form and the highest saddle of the lowest path for long-range travel that a search with elastic bands had found in r²SCAN, without strain and with an older build. r²SCAN relaxed the atoms to 0.005 eV/Å without strain, and to 0.01 at each strain of the series. The saddle, to twice those forces, came from a minimum-mode search that tested its curvature and order once but not its ends, and was mostly followed by relaxations across that mode and our own Newton steps along it. HSE06 and PBEsol each moved the atoms again, without strain. Each method has its own lattice and elastic constants, and its cutoff's middle is 570 eV in r²SCAN, 510 eV in HSE06 and 510 eV in PBEsol. Each relaxed cell was searched for lower electronic states, with an open shell's net spin held. A strained one starts from the unstrained structure and magnetic order, so another form may come lower under strain. Dipoles come from the stress less the perfect supercell's, averaged over the defect's own symmetry. Charged formation energies have Kumagai and Oba's correction, with r²SCAN's static permittivity and its slope in the strain. Their dipoles take the band edge's own slope, in place of the program's estimated offset. A barrier is a plain difference of energies.", "known_error": "This kind missed its check against measurements. The main methods missed five measured migration volumes, all small, by 93% of their mean size on average. Only one was in a host with a gap, germanium, where r²SCAN has the right sign but over twice the size. No saddle's anisotropy was checked. A migration volume can depend on the supercell's size, mostly in oxides and Ge. In r²SCAN a larger supercell changed 13 of 77 migration volumes by over 10% and 0.5 Å³, with a median of 19% among those. Ten of them were among the 32 in oxides, and two among the five in Ge.", "definitions": "Strain and stress are positive in tension. The conventional cell's a lies along x and its b in the plane of x and y, and tensors are listed as xx, yy, zz, yz, xz and xy. The elastic dipole is minus the formation energy's slope in the strain, with the atoms' chemical potentials fixed. The relaxation volume is that energy's slope in the pressure, where 1 Å³ is 6.24 meV/GPa. It's the crystal's change of volume at a fixed number of sites. An atom's listed neighbours are only its nearest, and may leave out bonds that are over about a tenth longer. A charged defect's values depend on where its electrons go, and have the Fermi level tied to the valence band's top unless they name the conduction band. Where a strain splits either edge, dipoles and slopes take its mean. The barrier is the saddle's energy over the lowest form's, which needn't lie beside it, and leaves out the defect's formation. The migration dipole is the saddle's less the mean over the lowest form's orientations, and a positive migration volume means that pressure raises the barrier. Under biaxial strain the crystal is a film on the named plane with a free face, and under uniaxial stress a bar along the named direction with free sides, both by linear elasticity. Slopes are for the printed orientation under each equivalent plane or direction. The series takes at each sign the one that lowers the energy most, as if the defect could turn, and does so for the form and the saddle separately, so it gives the easiest copy of this hop, which needn't be enough for long-range travel. The barrier's slopes hold only while a strain splits the lowest form's orientations by less than kT.", "notes": ["Another path's top lay within 0.15 eV of this saddle, and could come lower under strain.", "This charge needn't be the stable one at a given Fermi level.", "Without strain, one such path runs only within one plane, or any equivalent one, and the search found none as low that spreads further.", "All the methods share a supercell and k-point that needn't have the host's symmetry. Where an unpaired electron has nearly equal orbitals to choose from, that can pick one or turn the dipole."], "host_crystal": {"space_group": "P6_3mc", "a_b_c_Å": {"r²SCAN": [3.184, 3.184, 5.184], "HSE06": [3.185, 3.185, 5.178], "PBEsol": [3.183, 3.183, 5.185]}, "volume_per_atom_Å3": {"r²SCAN": 11.38, "HSE06": 11.37, "PBEsol": 11.37}, "bulk_modulus_GPa": {"r²SCAN": 196, "HSE06": 199, "PBEsol": 189}, "elastic_constants_in_r²SCAN_GPa": {"C11": 362, "C12": 133, "C13": 94, "C33": 400, "C44": 98, "C66": 115}, "band_gap_eV": {"r²SCAN": 2.37, "HSE06": 3.22, "PBEsol": 1.89}, "gap_under_pressure_meV_per_GPa": {"r²SCAN": 35.7, "HSE06": 38.6, "PBEsol": 34.9}}, "lowest_form": {"charge": 2, "net_spin_μB": 5, "structure_in_r²SCAN": {"point_group_within_0.04_Å": "3m", "in_words": "One Mn lies between the sites, with 3 N at 2.02 to 2.03 Å and 6 Ga at 2.39 to 2.53 Å. The largest moments, in μB, are 4.00 on Mn, 0.14 on N, 0.14 on N and 0.14 on N.", "nearest_atoms_Å": ["Mn 0.00 0.00 0.00", "N 0.00 1.85 0.83", "N -1.60 -0.92 0.83", "N 1.60 -0.92 0.83", "Ga 1.75 -1.00 -1.28", "Ga -1.75 -1.00 -1.28", "Ga 0.00 2.02 -1.28", "Ga 0.00 -1.97 1.58", "Ga -1.71 0.99 1.58", "Ga 1.71 0.99 1.58"]}, "Bader_charges_and_volumes_in_r²SCAN": "Mn +1.18 e and 8.5 Å³; the perfect host's Ga +1.67 e and 9.2 Å³; the perfect host's N -1.67 e and 13.6 Å³", "elastic_dipole_eV": {"r²SCAN": [20.7, 20.7, 13.0, 0.0, 0.0, 0.0], "HSE06": [20.1, 20.1, 12.2, 0.0, 0.0, 0.0], "PBEsol": [19.6, 19.6, 12.6, 0.0, 0.0, 0.0]}, "relaxation_volume_Å3": {"r²SCAN": 14.8, "HSE06": 14.1, "PBEsol": 14.7}, "relaxation_volume_with_the_Fermi_level_at_the_conduction_band_Å3": {"r²SCAN": 26.2, "HSE06": 26.5, "PBEsol": 25.9}}, "saddle": {"charge": 2, "net_spin_μB": 5, "structure_in_r²SCAN": {"point_group_within_0.04_Å": "m", "in_words": "One Mn lies between the sites, with 2 N at 1.84 to 1.91 Å, 2 Ga at 2.29 to 2.33 Å and 2 Ga at 2.60 to 2.61 Å. One Ga lies between the sites, with 2 N at 1.88 Å, 2 N at 2.08 to 2.12 Å, 1 Mn at 2.33 Å and 2 Ga at 2.59 Å. A site of Ga, which in the perfect crystal has 4 neighbours at a mean 1.95 Å, is empty, with 3 N at 2.09 Å and 1 N at 2.41 Å from its middle. The host's other largest moves are N by 0.46 Å and Ga by 0.44 Å. The largest moments, in μB, are 4.01 on Mn, 0.13 on N and 0.12 on N.", "nearest_atoms_Å": ["Ga -0.42 0.24 -1.00", "Mn 0.69 -0.40 0.95", "N -0.23 0.13 2.46", "N -0.27 2.09 -0.72", "N -1.96 -0.81 -0.73", "N 1.40 -0.81 -0.77", "N -0.29 0.17 -3.08", "Ga 1.46 -0.84 3.06", "Ga -0.26 2.18 -2.71", "Ga -2.02 -0.86 -2.71", "Ga 3.03 0.18 -0.03", "Ga 1.36 -2.71 -0.03"]}, "Bader_charges_and_volumes_in_r²SCAN": "Mn +1.14 e and 10.7 Å³; Ga +1.50 e and 9.3 Å³", "elastic_dipole_eV": {"r²SCAN": [21.2, 20.7, 28.8, 0.0, 0.0, -0.4], "HSE06": [20.5, 20.2, 29.2, 0.0, -0.1, -0.3], "PBEsol": [20.2, 19.5, 26.9, -0.1, 0.1, -0.6]}, "relaxation_volume_Å3": {"r²SCAN": 19.2, "HSE06": 18.8, "PBEsol": 18.8}, "relaxation_volume_with_the_Fermi_level_at_the_conduction_band_Å3": {"r²SCAN": 30.7, "HSE06": 31.2, "PBEsol": 30.0}}, "hop": {"largest_moves_between_its_ends": "Mn by (1.6, 2.8, 0.0) Å", "barrier_eV": {"r²SCAN": 1.45, "HSE06": 1.53, "PBEsol": 1.38}, "migration_dipole_eV": {"r²SCAN": [0.6, 0.1, 15.8, 0.0, 0.0, -0.4], "HSE06": [0.4, 0.1, 17.0, 0.0, -0.1, -0.3], "PBEsol": [0.6, -0.1, 14.3, -0.1, 0.1, -0.6]}, "migration_volume_Å3": {"r²SCAN": 4.5, "HSE06": 4.7, "PBEsol": 4.2}, "slopes_of_the_barrier": {"meV_per_%_of_biaxial_strain": {"(0 0 1)": {"r²SCAN": 68, "HSE06": 77, "PBEsol": 64}}, "meV_per_%_of_strain_under_uniaxial_stress": {"[1 0 0], [0 1 0]": {"r²SCAN": 20, "HSE06": 24, "PBEsol": 17}, "[1 1 0]": {"r²SCAN": 30, "HSE06": 30, "PBEsol": 30}}}, "classical_rates_with_an_assumed_prefactor_of_1e13_per_s": {"at_400_°C": {"log10_of_hops_per_s": {"r²SCAN": 2.2, "HSE06": 1.5, "PBEsol": 2.7}, "factor_at_1_GPa_of_pressure": {"r²SCAN": 0.62, "HSE06": 0.6, "PBEsol": 0.64}, "range_of_the_methods_in_decades": 1.1}, "at_1000_°C": {"log10_of_hops_per_s": {"r²SCAN": 7.3, "HSE06": 6.9, "PBEsol": 7.5}, "factor_at_1_GPa_of_pressure": {"r²SCAN": 0.78, "HSE06": 0.76, "PBEsol": 0.79}, "range_of_the_methods_in_decades": 0.6}}}, "agreement_of_the_methods": "Each of the defect's volumes and slopes has 3 methods. Of the 8 that aren't close to zero, they agree on every sign, and their range is a median 4% of the largest size.", "series_in_r²SCAN": {"hydrostatic_pressure": {"volume_change_%": [-1.5, 0.0, 1.5], "pressure_GPa": [3.05, 0.0, -2.84], "lowest_form": {"mean_distance_from_Mn_to_its_3_nearest_N_Å": [2.021, 2.025, 2.03]}, "saddle": {"mean_distance_from_Mn_to_its_2_nearest_N_Å": [1.872, 1.877, 1.882]}, "barrier_eV": [1.53, 1.447, 1.365]}, "biaxial_strain_on_(0 0 1)": {"strain_%": [-2.0, -1.0, 0.0, 1.0, 2.0], "stress_GPa": [-9.67, -4.67, 0.0, 4.32, 8.31], "volume_change_per_unit_strain": 1.53, "lowest_form": {"mean_distance_from_Mn_to_its_3_nearest_N_Å": [2.0, 2.013, 2.025, 2.038, 2.051]}, "saddle": {"mean_distance_from_Mn_to_its_2_nearest_N_Å": [1.882, 1.879, 1.877, 1.875, 1.873]}, "barrier_eV": [1.284, 1.372, 1.447, 1.507, 1.55]}, "uniaxial_stress_along_[1 0 0]_unless_another_is_named": {"strain_%": [-1.0, 0.0, 1.0], "stress_GPa": [-3.1, 0.0, 2.98], "volume_change_per_unit_strain": 0.52, "lowest_form": {"mean_distance_from_Mn_to_its_3_nearest_N_Å": [2.021, 2.025, 2.03]}, "saddle": {"direction": ["[1 1 0]", null, "[1 0 0]"], "mean_distance_from_Mn_to_its_2_nearest_N_Å": [1.877, 1.877, 1.876]}, "barrier_eV": [1.415, 1.447, 1.465]}}, "run_times": ["r²SCAN relaxation and search for lower states of the perfect supercell, in the DFT code (156 atoms): 181 s on 8 vCPUs (AMD EPYC).", "r²SCAN relaxation and search for lower states, in the DFT code (157 atoms): 187 s on 8 vCPUs (AMD EPYC).", "r²SCAN relaxations and searches for lower states under strain of the perfect supercell, in the DFT code, 4 runs (156 atoms): 207 to 513 s each on 8 vCPUs (AMD EPYC).", "r²SCAN relaxations and searches for lower states under strain, in the DFT code (157 atoms): 1,616 s on 8 vCPUs (AMD EPYC).", "r²SCAN saddle search and search for lower states, in the DFT code (157 atoms): 1,396 s on 8 vCPUs (AMD EPYC).", "r²SCAN saddle searches and searches for lower states under strain, in the DFT code (157 atoms): 1,588 s on 8 vCPUs (AMD EPYC).", "HSE06 relaxation and search for lower states of the perfect supercell, in the DFT code (156 atoms): 30 s on one H200.", "HSE06 relaxation and search for lower states, in the DFT code (157 atoms): 37 s on one H100.", "HSE06 saddle search and search for lower states, in the DFT code (157 atoms): 37 s on one H200.", "PBEsol relaxation and search for lower states of the perfect supercell, in the DFT code (156 atoms): 77 s on 8 vCPUs (AMD EPYC).", "PBEsol relaxation and search for lower states, in the DFT code (157 atoms): 137 s on 8 vCPUs (AMD EPYC).", "PBEsol saddle search and search for lower states, in the DFT code (157 atoms): 158 s on 8 vCPUs (AMD EPYC)."]}